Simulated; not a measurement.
{"formula": "Li3BaSr2BiSb2", "space_group": "Amm2", "property": "Mössbauer parameters", "of": {"nucleus": "121Sb"}, "method": {"name": "r²SCAN+rVV10", "program": "dft", "known_error": "In our tests its isomer shifts missed 16 measured ones by 0.5 mm/s on average, and its quadrupole couplings missed 83 measured ones of various elements, three of them Sb's, by 10% in the median."}, "notes": ["The parameters are for atoms at rest. Velocities are for the γ ray of 37.13 keV. The coupling is eQVzz, for the ground level's tabulated quadrupole moment Q of −543 mb (Stone, IAEA, INDC(NDS)-0833, 2021).", "The isomer shift is against InSb, from the density at the nucleus by a straight line that is fitted to the measured shifts of 16 sites. In our tests that line put InSb itself at +0.47 mm/s, and not at zero. How well it ranks similar crystals hasn't been tested.", "Spin–orbit coupling is left out, which can move the gradients at and beside Bi and Sb. In our tests it moved some heavy elements' by next to nothing, and Bi's in Bi₂Se₃ by over half.", "The remaining notes are on the crystal's structure and ground state.", "Without spin–orbit coupling, the gap in r²SCAN+rVV10 of a compound of Pb, Bi or Po can be far wider than the real one, as it is in PbTe and Bi₂Te₃.", "With spin–orbit coupling a gap in r²SCAN+rVV10 is usually too narrow, so it needn't be nearer the real one than the gap without."], "structure": {"cell": {"a": 4.838, "b": 13.983, "c": 7.932}, "sites": [["Li", "2a", 0, 0, 0], ["Li", "4d", 0, 0.1228, 0.3518], ["Ba", "2b", 0.5, 0, 0.6662], ["Sr", "4e", 0.5, 0.2127, 0.0227], ["Bi", "2b", 0.5, 0, 0.2262], ["Sb", "4d", 0, 0.1726, 0.7359]], "relaxed_in": "r²SCAN+rVV10", "starting_structure": "a calculated one from the Open Quantum Materials Database"}, "values": {"sites": {"Sb": {"isomer_shift_mm_per_s": 1.41, "quadrupole_coupling_mm_per_s": 3.11, "Vzz_1e21_V_per_m2": -7.1, "asymmetry": 0.49, "Vzz_axis": "along a"}}}, "ground_state": {"method": "r²SCAN+rVV10", "program": "dft", "energy_above_hull_meV_per_atom": 42, "magnetic_order": "none"}, "notes_on_the_results": {"notes": ["By Löwdin's projections, Sb's valence shell holds 1.49 s and 4.17 p electrons, of which the p orbital along the axis of Vzz holds 1.38 electrons, and the two across it 1.39 each on average. These counts move charge from anions to cations, so they compare only between sites with like neighbours, and to about 0.03 electron. In our tests an imbalance of under 0.2 electron followed the gradient poorly. In a few test crystals an s electron was worth about −19 mm/s of shift, and a p electron +1."]}, "run_times": {"this_property": ["r²SCAN+rVV10 single point with electric field gradients (9 atoms, 144 k-points): 34 s on 4 vCPUs (Intel Xeon).", "r²SCAN+rVV10 single point (9 atoms, 144 k-points): 44 s on 4 vCPUs (Intel Xeon).", "Together these used 5.2 vCPU-minutes."]}}